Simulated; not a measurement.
{"material": "amorphous Zr₃₆Hf₃₅Al₂₉ oxide", "nominal_atomic_percent": {"Al": 10.16, "Hf": 12.26, "O": 64.97, "Zr": 12.61}, "how_its_cells_were_made": "The learned potential PET-MAD-S 1.6 cooled 6 melts of about 98 atoms (starting temperature 4100 to 4500 K) at 91 to 98 K/ps, with its pressure corrected to DFT's, to 45% of their starting temperature, and then to 300 K in a few ps. VASP, in r²SCAN+rVV10 without spin, then relaxed each glass's atoms and volume at 0 K. Springs kept the hot anions from pairing. So fast a quench leaves more disorder than a real glass has, and the composition may really crystallise or unmix.", "cell": "Number 3 of 6. One cell's values scatter about the glass's.", "atoms_in_the_cell": {"Al": 10, "Hf": 12, "O": 63, "Zr": 12}, "structure": {"method": "A learned potential's quench, last relaxed in r²SCAN+rVV10 by our DFT code.", "cubic_cell_side_angstrom": 10.603, "positions_angstrom": {"Al": [[9.41, 10.06, 0.65], [8.87, 6.5, 1.59], [10.13, 4.73, 3.33], [6.19, 6.58, 4.92], [7.12, 2.37, 8.51], [3.02, 1.47, 5.9], [5.95, 6.4, 0.34], [4.89, 9.75, 6.68], [4.86, 3.82, 4.48], [1.77, 0.31, 1.32]], "Hf": [[0.97, 3.85, 5.93], [2.91, 6.03, 4.59], [2.81, 10.41, 8.96], [6.3, 0.98, 4.05], [6.0, 7.55, 8.26], [9.16, 3.26, 0.53], [3.58, 8.15, 0.57], [7.78, 5.05, 7.95], [0.73, 9.85, 5.94], [6.82, 3.74, 2.54], [2.51, 6.95, 7.91], [7.93, 10.04, 8.75]], "O": [[3.52, 5.23, 8.62], [7.94, 7.89, 8.81], [4.61, 2.39, 5.65], [9.81, 9.51, 9.57], [8.68, 1.23, 8.05], [3.88, 0.42, 7.33], [7.25, 7.91, 4.27], [10.35, 2.86, 7.14], [1.09, 8.15, 7.07], [4.13, 6.23, 0.44], [1.64, 0.82, 10.2], [0.23, 3.45, 9.84], [10.3, 8.85, 4.42], [0.24, 3.74, 1.95], [5.48, 8.03, 10.14], [4.9, 8.21, 2.2], [8.58, 4.61, 2.26], [5.57, 10.58, 2.37], [2.47, 10.46, 5.13], [2.02, 2.58, 4.79], [2.15, 7.81, 3.98], [6.4, 5.79, 9.28], [7.37, 3.33, 6.96], [4.18, 8.17, 7.32], [1.95, 5.64, 6.39], [7.16, 6.92, 1.48], [9.42, 5.95, 7.5], [2.52, 4.15, 0.75], [2.46, 2.74, 7.24], [2.55, 9.39, 1.97], [6.61, 6.33, 6.67], [9.97, 0.6, 5.37], [7.38, 0.55, 5.74], [5.95, 4.67, 0.98], [5.27, 2.58, 3.24], [8.1, 3.59, 9.42], [2.41, 1.49, 2.34], [1.25, 4.92, 4.01], [9.56, 5.65, 0.19], [4.12, 10.25, 10.49], [7.7, 2.45, 4.04], [4.48, 2.36, 0.5], [4.35, 4.99, 5.78], [9.56, 1.3, 0.07], [1.16, 0.3, 7.69], [6.27, 4.98, 4.12], [7.36, 2.3, 1.19], [7.55, 9.99, 0.43], [0.22, 10.18, 1.72], [3.67, 4.6, 3.36], [5.44, 3.24, 8.73], [10.08, 6.46, 2.9], [4.56, 7.33, 4.65], [7.86, 10.3, 3.32], [2.55, 8.49, 9.39], [5.08, 10.06, 4.97], [6.48, 0.88, 9.21], [6.43, 9.4, 7.44], [1.6, 7.07, 1.13], [9.2, 8.36, 1.57], [0.96, 6.45, 9.06], [9.26, 9.18, 6.98], [9.8, 3.83, 4.85]], "Zr": [[2.16, 3.34, 2.67], [0.04, 1.67, 8.87], [4.16, 3.75, 7.32], [4.35, 4.2, 10.44], [9.97, 7.71, 8.3], [8.43, 9.44, 5.09], [5.73, 0.92, 0.52], [3.8, 9.07, 3.7], [6.96, 8.88, 2.15], [8.78, 2.17, 5.79], [0.96, 5.34, 0.13], [0.55, 8.26, 2.57]]}}, "density": {"method": "The volume that VASP's r²SCAN+rVV10 gave after the learned potential's quench.", "known_error": "It was 4% from the measured density (root mean square) in 45 oxide glasses and dense films.", "g_per_cm3": 6.29}, "thermal_conductivity": {"method": "Calculated by the harmonic theory of Allen and Feldman, in r²SCAN+rVV10 without spin, by our plane-wave PAW DFT code. That relaxed the cell's atoms again at its volume, to 0.003 eV/Å, and found its force constants by perturbation theory, at 500 eV and Γ. They were interpolated to 4×4×4 wavevectors, with the long-ranged forces of the Born charges. A mode's diffusivity sums its couplings to the others by the heat flux, and we gave that sum's delta function a Gaussian's standard deviation of 1.3 meV, which is four spacings of the lower half of the modes. The modes have Bose–Einstein statistics, and the structure is frozen at every temperature. Anharmonicity, the long free paths of sound waves, any electrons' heat and a film's interfaces are left out.", "known_error": "It usually reads low, and it failed its check on films. For about 55 bulk oxide glasses at room temperature, it gave a median 0.8 of the measured value, and 0.65 to 1.1 for eight in ten. About a quarter of those were measured as diffusivities, which we multiplied by our own heat capacities. For 19 oxide and nitride films the median was 0.8 too, but that range was 0.5 to 1.6, and it predicted the changes between one laboratory's films no better than assuming none. In–Zn and In–Ga–Zn oxides read 0.45 to 0.75, and no oxide of Hf or Zr could be checked. Other temperatures are nearly unchecked, and the cold values can be much lower still, as Si₃N₄'s was at 100 K.", "at_300_k_w_per_m_k": 0.866, "along_x_y_and_z_at_300_k_w_per_m_k": [0.85, 0.881, 0.868], "by_temperature_w_per_m_k": {"100 K": 0.388, "150 K": 0.559, "200 K": 0.693, "250 K": 0.793, "300 K": 0.866, "400 K": 0.96, "500 K": 1.01, "600 K": 1.04}}, "dielectric_response": {"method": "Perturbation theory in r²SCAN+rVV10 by our DFT code, on a shifted 2×2×2 mesh, with the ions' part from the harmonic modes at Γ. One soft mode can dominate that part in a cell.", "known_error": "These weren't themselves checked against measurements. In 356 oxide cells both constants were a median 2% above those of a method in VASP, whose static constant erred by about 25% against measured oxides. That one was 1.6 to 1.8 times too high for five of nine films with much La or Zr, and only 0.4 to 0.6 of the four highest measured constants, those of Nb₂O₅, SrTa₂O₆, LaLuO₃ and a bismuth borate.", "electronic_dielectric_constant": 4.01, "static_dielectric_constant": 17.1, "mean_born_charges_e": {"Al": 2.99, "Hf": 4.82, "O": -2.36, "Zr": 5.05}}, "run_times": ["r²SCAN+rVV10 relaxation, perturbation theory with a field and Allen–Feldman sums in our DFT code (97 atoms): 597 s on 16 vCPUs (AMD EPYC)."]}